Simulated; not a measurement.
{"formula": "AsIO5", "space_group": "Cc", "property": "effective masses", "method": {"name": "r²SCAN without spin–orbit coupling or phonons, as the bare bands' conductivity masses, averaged over each edge's carriers at 300 K", "program": "The DFT code and BoltzTraP2 26.3.1", "known_error": "In our tests against HSE06 with spin–orbit coupling, r²SCAN's mean masses were 8% off for the electrons of 12 semiconductors and 13% off for the holes of nine, which were mostly too light."}, "notes": ["A carrier's mass is the harmonic mean over directions.", "The distance to the next band is the least at one k-point, among the states within 0.1 eV of the edge.", "Spin–orbit coupling on its heavy atoms can change the masses markedly.", "Coordinates of k are in the reciprocal axes of the conventional cell.", "The remaining notes are on the crystal's structure and ground state.", "The gap in r²SCAN is typically 20 to 30% too narrow, by our tests."], "structure": {"cell": {"a": 7.938, "b": 7.296, "c": 8.132, "beta": 115.31}, "sites": [["As", "4a", 0, 0.1388, 0], ["I", "4a", 0.2481, 0.2484, 0.7486], ["O", "4a", 0.0526, 0.3427, 0.5708], ["O", "4a", 0.1219, 0.2788, 0.925], ["O", "4a", 0.1533, 0.0196, 0.182], ["O", "4a", 0.3495, 0.4848, 0.3203], ["O", "4a", 0.3807, 0.2181, 0.5741]], "relaxed_in": "r²SCAN", "starting_structure": "a calculated one from the Alexandria database"}, "values": {"electron_mass_mₑ": 0.76, "electron_masses_by_direction_mₑ": {"at 2° from [10−1]": 0.4, "along b": 0.94, "at 4° from [101]": 2.5}, "electron_density_of_states_mass_mₑ": 2.0, "effective_density_of_conduction_states_at_300_K_per_cm3": 7e+19, "conduction_bottom_at": "zone-boundary point k = (0.5, 0.5, −0.5)", "distance_to_the_next_conduction_band_eV": 0.75, "hole_mass_mₑ": 1.4, "hole_masses_by_direction_mₑ": {"at 3° from [10−1]": 0.63, "at 5° from [101]": 3.7, "along b": 4.0}, "hole_density_of_states_mass_mₑ": 1.9, "effective_density_of_valence_states_at_300_K_per_cm3": 6.7e+19, "valence_top_at": "Γ", "distance_to_the_next_valence_band_eV": 0.45}, "ground_state": {"method": "r²SCAN", "program": "dft", "energy_above_hull_meV_per_atom": 49, "magnetic_order": "none"}, "run_times": {"this_property": ["r²SCAN single point with band energies, 5 runs (14 atoms, 48 k-points): from 6 s (bands at 76 k-points) to 44 s (bands at 265 k-points) on 16 vCPUs, summing to 2.2 min.", "BoltzTraP2, band interpolation and Boltzmann transport (14 atoms, 4 bands, 602 irreducible k-points): 8 s on 4 vCPUs (AMD EPYC).", "Together these used 36 vCPU-minutes."]}}